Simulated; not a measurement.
{"formula": "Sr2La2Cr3MoO12", "space_group": "C2/m", "property": "surface energy and band edges", "of": {"face": "(0 0 1)", "terminations": ["half a plane of Cr, with 2 O at 0.97 Å and Sr at 1.07 Å beneath it as cut", "half a plane of Cr, with 2 O at 1.00 Å and La at 1.15 Å beneath it as cut"]}, "method": {"name": "r²SCAN+U (U = 1 eV on Cr and 2.7 eV on Mo) on a slab", "program": "dft"}, "notes": ["The cut leaves half of one plane on each side, and a face that ends in a whole plane can have very different values.", "The cut breaks 11.4 Cr–O (1.94 to 2.02 Å), 11.4 Sr–O (2.56 to 3.08 Å) and 7.6 La–O (2.59 Å) bonds per nm², for the two new faces together.", "The slab's two sides differ, so its energy and stress are their means, and any pair of numbers is in the order of the terminations.", "With a U, the d or f electrons at a face may have several states, and no other was sought.", "The slab is bare and stoichiometric. A learned potential (PET-OMat) chose its cut.", "The remaining notes are on the crystal's structure and ground state.", "The gap in r²SCAN+U may be too narrow, but a U on Mo or W can also open a gap in a crystal that is really a metal.", "r²SCAN+U can choose the wrong magnetic order, or give one to a crystal that really has none."], "caution": "Some of these results are doubtful; see the notes after them.", "values": {"mean_surface_energy_J_per_m2": null, "ionisation_energy_eV": null, "electron_affinity_eV": null}, "structure": {"cell": {"a": 9.51, "b": 5.531, "c": 9.539, "beta": 108.16}, "sites": [["Sr", "4i", 0.1213, 0, 0.3649], ["La", "4i", 0.3765, 0, 0.1199], ["Cr", "2a", 0, 0, 0], ["Cr", "4i", 0.2516, 0, 0.7529], ["Mo", "2d", 0, 0.5, 0.5], ["O", "4i", 0.1584, 0, 0.9074], ["O", "4i", 0.352, 0, 0.5952], ["O", "8j", 0.1059, 0.2566, 0.1371], ["O", "8j", 0.1128, 0.2545, 0.6454]], "relaxed_in": "r²SCAN+U (U = 1 eV on Cr and 2.7 eV on Mo)", "starting_structure": "a calculated one from the Materials Project", "slab": {"atoms": 120, "thickness_A": 27.2, "surface_cell": {"a": 5.5, "b": 9.56, "gamma": 89.6}}}, "ground_state": {"method": "r²SCAN+U", "program": "dft", "energy_above_hull_meV_per_atom": 6, "magnetic_order": "ferrimagnetic"}, "notes_on_the_results": {"notes": ["As cut, the slab has an electric field inside, from a polar cut or from charge that passes between its sides, and it wasn't relaxed. Another termination of this face needn't have one. Such a field tilts a slab's levels, and makes its energy depend on its thickness. So its figures are unreliable, and none is given as a value."], "on_the_method": {"known_error": "None applies, since it gives no value."}}, "run_times": {"this_property": ["The learned potential PET-OMat, first guess at the structure, which DFT may not use (20 atoms): 11 s on 4 vCPUs (AMD EPYC).", "The learned potential PET-OMat, screening and relaxations of candidate slabs, 3 runs (at most 96 atoms): from 1.9 min (1 face) to 5.2 min (15 faces) on 16 vCPUs, summing to 10 min.", "r²SCAN+U relaxation in a fixed cell, 12 runs (spin-polarised): from 41 s (20 atoms, 72 k-points, 6 steps) to 11 min (120 atoms, 8 k-points, cell with vacuum, 7 steps) on 16 vCPUs (AMD EPYC), summing to 52 min.", "r²SCAN+U relaxation in a fixed cell (100 atoms, 28 k-points, spin-polarised, cell with vacuum, 10 steps): 20 min on 32 vCPUs (AMD EPYC).", "r²SCAN+U single point, 22 runs (spin-polarised): from 19 s (20 atoms, 72 k-points) to 22 min (120 atoms, 12 k-points, cell with vacuum) on 16 vCPUs, summing to 1.7 h.", "r²SCAN+U single point (20 atoms, 48 k-points, spin-polarised): 24 s on 4 vCPUs (AMD EPYC).", "r²SCAN+U single point, 4 runs (60 k-points, spin-polarised, cell with vacuum): from 11 min to 70 min (both of those: 100 atoms) on 32 vCPUs, summing to 2.6 h.", "r²SCAN+U single point with band energies, 2 runs (120 atoms, 12 k-points, bands at 22 k-points, spin-polarised, cell with vacuum): 11 to 13 min each on 16 vCPUs (AMD EPYC).", "r²SCAN+U single point with band energies (20 atoms, 36 k-points, bands at 1 k-point, spin-polarised): 20 s on 4 vCPUs (AMD EPYC).", "HSE06 single point with band energies, 2 runs (20 atoms, 36 k-points, bands at 2 k-points, spin-polarised): 61 to 63 s each on 16 vCPUs (AMD EPYC).", "PBEsol+U single point, 2 runs (20 atoms, 15 k-points, spin-polarised): 10 to 15 s each on 4 vCPUs (AMD EPYC).", "PBEsol+U search for the lowest filling of the orbitals (20 atoms, 15 k-points, spin-polarised, light settings): 93 s on 4 vCPUs (AMD EPYC).", "HSE06 single point, 2 runs (80 atoms, 6 k-points, spin-polarised, cell with vacuum): 2.3 to 3.7 h each on 32 vCPUs (Intel Xeon).", "HSE06 single point, unfinished (60 atoms, 12 k-points, spin-polarised, cell with vacuum): 10 h on 16 vCPUs (AMD EPYC).", "Together these used 499 vCPU-hours.", "These runs were for 6 cuts of its faces together."]}}